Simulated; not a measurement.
{"formula": "La3Ga3Si2", "space_group": "Cmcm", "property": "electric field gradients and quadrupole couplings", "method": {"name": "r²SCAN", "program": "dft", "known_error": "In our tests on 74 crystals, 83 quadrupole couplings of various elements lay typically 10% from the measured ones, and within 25% four times in five, though small ones can be far off."}, "notes": ["The gradients are for atoms at rest. Vzz is the tensor's principal value of largest size. A coupling is the size of eQVzz/h, for the isotope's tabulated quadrupole moment Q (Stone, IAEA, INDC(NDS)-0833, 2021). A site's number counts its element's sites in the structure's order."], "caution": "Some of these results are doubtful; see the notes after them.", "structure": {"cell": {"a": 4.144, "b": 11.617, "c": 16.08}, "sites": [["La", "4c", 0, 0.0466, 0.25], ["La", "8f", 0, 0.3448, 0.089], ["Ga", "4c", 0, 0.7755, 0.25], ["Ga", "8f", 0, 0.0647, 0.0586], ["Si", "8f", 0, 0.3612, 0.6199]], "relaxed_in": "r²SCAN", "starting_structure": "a calculated one from the Alexandria database"}, "values": {"sites": {"La1": {"Vzz_1e21_V_per_m2": -7.27, "asymmetry": 0.04, "isotope": "139La", "quadrupole_coupling_size_MHz": 36.2, "highest_NQR_line_MHz": 7.76}, "La2": {"Vzz_1e21_V_per_m2": 5.14, "asymmetry": 0.87, "isotope": "139La", "quadrupole_coupling_size_MHz": 25.6, "highest_NQR_line_MHz": 5.04}, "Ga1": {"Vzz_1e21_V_per_m2": -2.77, "asymmetry": 0.42, "Vzz_axis": "along b", "isotope": "69Ga", "quadrupole_coupling_size_MHz": 11.5, "highest_NQR_line_MHz": 5.89}, "Ga2": {"Vzz_1e21_V_per_m2": -2.49, "asymmetry": 0.85, "Vzz_axis": "at 68° to its shortest bond (to Ga)", "isotope": "69Ga", "quadrupole_coupling_size_MHz": 10.3, "highest_NQR_line_MHz": 5.75}, "Si": {"Vzz_1e21_V_per_m2": -3.06, "asymmetry": 0.44}}}, "ground_state": {"method": "r²SCAN", "program": "dft", "energy_above_hull_meV_per_atom": 62, "magnetic_order": "none"}, "notes_on_the_results": {"notes": ["By Löwdin's projections, Ga1's p orbital along the axis of Vzz holds 0.77 electrons, and the two across it 0.72 each on average; Ga2's p orbital along the axis of Vzz holds 0.87 electrons, and the two across it 0.74 each on average. These counts move charge from anions to cations, so they compare only between sites with like neighbours, and to about 0.03 electron. In our tests an imbalance of under 0.2 electron followed the gradient poorly.", "At La1, La2 and Si, a coarser mesh of k-points may change the gradient by up to a quarter, or by 0.04 × 10²¹ V/m² where it is small.", "Where the asymmetry is near 1, Vzz's sign and axis say little."]}, "run_times": {"this_property": ["r²SCAN single point with electric field gradients, 2 runs (16 atoms): 19 s (288 k-points) and 21 s (480 k-points) on 16 vCPUs (AMD EPYC).", "r²SCAN single point (16 atoms, 288 k-points): 29 s on 16 vCPUs (AMD EPYC).", "Together these used 18 vCPU-minutes."]}}